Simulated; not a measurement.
{"formula": "Ag2FeAlO4", "space_group": "P-3m1", "property": "phonon spectrum", "method": {"name": "harmonic phonons by finite displacements in r²SCAN+U", "program": "The DFT code for the forces and phonopy 4.13 for the interpolation, with our own scripts for the force constants and sums", "known_error": "In our tests of r²SCAN on magnetic insulators, mostly with a U, the highest optical frequency at Γ, without any longitudinal shift, was typically 1% from the measured one and at worst 35% (17 crystals), and the entropy, which lacks the spins' part, up to 22% too low (4)."}, "notes": ["The force constants are from frozen waves at 12 distinct wavevectors, on a superlattice that is at least 10 Å across.", "In its magnetic state the force constants repeat in a cell 2 times the primitive one, in which modes are counted.", "The LO–TO splitting is from Born charges and ε∞ found by perturbation theory with PBEsol+U, on the crystal as relaxed in PBEsol+U, with a U of 3.5 eV on Fe, so the longitudinal modes and the highest frequency are less sure than the rest.", "The modes are counted in a larger cell than the crystal's primitive one, and each wave holds several of the crystal's own. So Γ, the zone's boundary and a wave that doubles the cell are here the larger cell's, and no frequency counts as the crystal's value at one of those.", "The sums over the modes are given whether or not the crystal survives to each temperature, and leave out anharmonicity, thermal expansion and the spins' part.", "An instability between the calculated wavevectors could be missed, as could a weak one to a uniform strain.", "The Debye temperature is that of a Debye spectrum with the same mean frequency, and can lie far from the usual one, which rests on the sound waves.", "The dispersion's lines are in the reciprocal axes of the conventional cell, and run from Γ up to the wave that doubles the cell in which modes are counted, so each point also has the modes that are folded onto it. A point with * is interpolated, which is least sure for the lowest branches, and can make a real mode imaginary. At ζ = 0 the longitudinal modes have their shift for that direction. The moments make some equivalent directions unlike. Each line is only one of those, and its indices don't say which.", "Wavevectors q are in the reciprocal axes of the conventional cell.", "The remaining notes are on the crystal's structure and ground state.", "In our tests on oxides, the gap in r²SCAN with a U missed measured ones by 0.5 eV on average, and was about as often too wide as too narrow.", "r²SCAN+U can choose the wrong magnetic order, or give one to a crystal that really has none."], "structure": {"cell": {"a": 2.955, "c": 12.394}, "sites": [["Ag", "2d", "1/3", "2/3", 0.2543], ["Fe", "1a", 0, 0, 0], ["Al", "1b", 0, 0, 0.5], ["O", "2d", "1/3", "2/3", 0.0857], ["O", "2d", "1/3", "2/3", 0.4245]], "relaxed_in": "r²SCAN+U (U = 2.5 eV on Fe)", "starting_structure": "a calculated one from the Open Quantum Materials Database"}, "values": {"has_imaginary_modes": false, "highest_frequency_cm-1": 782, "dispersion_in_the_larger_cell_cm-1": {"(ζ, 0, 0)": {"ζ = 0": [0, 0, 0, 38, 38, 57, 57, 85, 87, 92, 93, 128, 136, 138, 159, 176, 178, 189, 244, 303, 309, 341, 348, 350, 363, 364, 364, 371, 384, 401, 402, 405, 433, 443, 446, 465, 483, 486, 539, 552, 572, 573, 579, 623, 649, 659, 712, 715], "ζ = 1/4*": [70, 72, 74, 99, 101, 103, 106, 119, 125, 126, 140, 157, 166, 174, 207, 222, 249, 261, 294, 305, 330, 334, 348, 362, 390, 393, 401, 407, 409, 416, 417, 424, 432, 438, 463, 471, 504, 521, 541, 550, 555, 563, 581, 609, 611, 622, 654, 696], "ζ = 1/2": [86, 86, 87, 87, 128, 128, 137, 137, 138, 138, 159, 159, 174, 174, 185, 185, 303, 303, 309, 309, 344, 344, 365, 365, 374, 374, 416, 416, 444, 444, 447, 447, 457, 457, 485, 485, 488, 488, 552, 552, 568, 568, 579, 579, 623, 623, 650, 650]}, "(ζ, ζ, 0)": {"ζ = 0": [0, 0, 0, 38, 38, 57, 57, 85, 87, 92, 93, 128, 136, 138, 159, 176, 178, 189, 244, 303, 309, 334, 346, 350, 364, 364, 366, 371, 387, 401, 402, 405, 434, 443, 446, 465, 483, 486, 540, 552, 572, 573, 579, 623, 649, 659, 712, 715], "ζ = 1/3*": [78, 81, 85, 109, 112, 113, 118, 118, 119, 145, 152, 152, 164, 170, 214, 246, 279, 291, 311, 315, 328, 334, 373, 386, 408, 410, 414, 417, 419, 427, 429, 434, 435, 441, 452, 454, 521, 522, 535, 544, 554, 555, 580, 600, 613, 624, 624, 691], "ζ = 1/2": [86, 86, 87, 87, 128, 128, 137, 137, 138, 138, 159, 159, 174, 174, 185, 185, 303, 303, 309, 309, 344, 344, 365, 365, 374, 374, 416, 416, 444, 444, 447, 447, 457, 457, 485, 485, 488, 488, 552, 552, 568, 568, 579, 579, 623, 623, 650, 650]}, "(0, 0, ζ)": {"ζ = 0": [0, 0, 0, 38, 38, 57, 57, 85, 87, 91, 92, 128, 136, 138, 159, 176, 178, 189, 245, 303, 309, 330, 346, 351, 356, 364, 364, 366, 371, 401, 402, 405, 432, 435, 443, 446, 465, 484, 486, 552, 572, 578, 623, 636, 649, 659, 712, 777], "ζ = 1/4*": [10, 10, 31, 31, 57, 64, 64, 86, 87, 89, 89, 127, 135, 141, 158, 160, 175, 178, 263, 303, 309, 330, 346, 347, 356, 364, 364, 365, 370, 401, 402, 405, 432, 435, 439, 450, 467, 483, 486, 552, 573, 577, 624, 640, 649, 661, 711, 779], "ζ = 1/2": [20, 20, 21, 21, 71, 71, 85, 85, 86, 87, 109, 114, 126, 134, 143, 158, 175, 178, 277, 303, 309, 331, 342, 346, 356, 364, 364, 364, 369, 401, 402, 406, 432, 435, 438, 450, 470, 481, 486, 552, 573, 576, 624, 644, 649, 663, 711, 782]}}, "density_of_states": {"bin_width_cm-1": 40, "percent_of_modes": [0, 4, 11, 11, 5, 3, 3, 4, 7, 8, 13, 5, 5, 6, 5, 5, 3, 2, 0, 0]}, "mean_frequency_cm-1": 345, "mean_frequency_by_element_cm-1": {"Ag": 129, "Fe": 254, "Al": 386, "O": 465}, "debye_temperature_of_the_mean_frequency_K": 661, "widest_gap_cm-1": 0, "zero_point_energy_meV_per_atom": 64.1, "vibrational_free_energy_meV_per_atom": {"50 K": 64, "100 K": 62, "200 K": 52, "298 K": 35, "600 K": -55, "1000 K": -229}, "vibrational_entropy_J_per_K_mol_atoms": {"50 K": 1.6, "100 K": 5.5, "200 K": 13.5, "298 K": 20.4, "600 K": 35.5, "1000 K": 47.7}, "isochoric_heat_capacity_J_per_K_mol_atoms": {"50 K": 3.5, "100 K": 8.0, "200 K": 15.3, "298 K": 19.3, "600 K": 23.2, "1000 K": 24.3}, "isochoric_specific_heat_at_298_K_J_per_g_K": 0.426, "mean_on_site_force_constant_N_per_m": {"Ag": 145, "Fe": 259, "Al": 264, "O": 220}, "rms_displacement_along_one_axis_at_298_K_Å": {"Ag": 0.085, "Fe": 0.07, "Al": 0.065, "O": 0.072}, "rms_displacement_along_one_axis_at_0_K_Å": {"Ag": 0.039, "Fe": 0.039, "Al": 0.044, "O": 0.051}, "rms_displacement_by_axis_at_298_K_Å": {"Ag": {"c": 0.066, "perpendicular to c": 0.093}, "Fe": {"c": 0.081, "perpendicular to c": 0.065}, "Al": {"c": 0.069, "perpendicular to c": 0.063}, "O": {"c": 0.069, "perpendicular to c": 0.074}}}, "ground_state": {"method": "r²SCAN+U", "program": "dft", "energy_above_hull_meV_per_atom": 18, "magnetic_order": "antiferromagnetic"}, "notes_on_the_results": {"notes": ["At Γ the optical modes are at 38, 38, 57 (×2), 85, 87, 91, 92, 128, 136, 138, 159, 176, 178, 189, 244, 303, 309, 330, 345, 350, 356, 364, 364, 366, 371, 401, 402, 405, 432, 435, 443, 446, 465, 483, 486, 552, 572, 573, 579, 623, 649, 659, 712 and 715 cm⁻¹. That is without the field of a longitudinal wave, with which the highest is 777 cm⁻¹.", "On the zone's boundary, where a wave doubles the cell, the lowest mode at each point is 20 cm⁻¹ at q = (0, 0, 1/2), 69 cm⁻¹ at q = (1/4, 0, 0), 70 cm⁻¹ at q = (0, 1/4, 1/2), 86 cm⁻¹ at q = (1/2, 0, 0), 86 cm⁻¹ at q = (1/2, 0, 1/2), 99 cm⁻¹ at q = (1/4, 1/4, 0) and 99 cm⁻¹ at q = (1/4, 1/4, 1/2). The softest has 40% of its kinetic energy on Ag, 39% on Fe and 22% on O, and moves the atoms mostly perpendicular to c.", "The spectrum has no gap wider than 6 cm⁻¹.", "The forces are those of its calculated antiferromagnetic order at 0 K."]}, "run_times": {"this_property": ["r²SCAN+U single point, 179 runs (spin-polarised): from 16 s (32 atoms, 64 k-points) to 8.3 min (128 atoms, 16 k-points) on 16 vCPUs (AMD EPYC), summing to 6.6 h.", "PBEsol+U single point (32 atoms, 24 k-points, spin-polarised): 19 s on 4 vCPUs (AMD EPYC).", "PBEsol+U single point (32 atoms, 108 k-points, spin-polarised): 19 s on 16 vCPUs (AMD EPYC).", "PBEsol+U relaxation (32 atoms, 24 k-points, spin-polarised, 5 steps): 10 s on 16 vCPUs (AMD EPYC).", "PBEsol+U single point with band energies, 3 runs (32 atoms, 108 k-points, spin-polarised): from 22 s (bands at 17 k-points) to 35 s (bands at 69 k-points) on 16 vCPUs (AMD EPYC), summing to 87 s.", "PBEsol+U DFPT permittivity and Born charges with their ground state (32 atoms, 72 k-points, further k-points of its own for the field's response, spin-polarised): 3.1 min on 16 vCPUs (AMD EPYC).", "phonopy, phonon spectrum and thermal properties from given force constants (16 atoms): 5 s on 4 vCPUs (AMD EPYC).", "phonopy, phonon density of states from given force constants (16 atoms): 3 s on 4 vCPUs (AMD EPYC).", "phonopy, phonon dispersion from given force constants (16 atoms): 2 s on 4 vCPUs (AMD EPYC).", "Together these used 107 vCPU-hours."]}}